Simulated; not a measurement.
{"formula": "Na3YBi2Se6", "space_group": "C2/m", "property": "electric field gradients and quadrupole couplings", "method": {"name": "r²SCAN+rVV10", "program": "dft", "known_error": "In our tests on 74 crystals, 83 quadrupole couplings of various elements lay typically 10% from the measured ones, and within 25% four times in five, though small ones can be far off."}, "notes": ["The gradients are for atoms at rest. Vzz is the tensor's principal value of largest size. A coupling is the size of eQVzz/h, for the isotope's tabulated quadrupole moment Q (Stone, IAEA, INDC(NDS)-0833, 2021, and for Bi arXiv:2503.19488). A site's number counts its element's sites in the structure's order. The gradients are calculated with harder PAW data than usual, which can change the gradients at elements other than Bi by about a tenth.", "Spin–orbit coupling is left out, which can move the gradients at and beside Bi. In our tests it moved some heavy elements' by next to nothing, and Bi's in Bi₂Se₃ by over half.", "The remaining notes are on the crystal's structure and ground state.", "Without spin–orbit coupling, the gap in r²SCAN+rVV10 of a compound of Pb, Bi or Po can be far wider than the real one, as it is in PbTe and Bi₂Te₃.", "With spin–orbit coupling a gap in r²SCAN+rVV10 is usually too narrow, so it needn't be nearer the real one than the gap without."], "structure": {"cell": {"a": 7.217, "b": 12.501, "c": 7.323, "beta": 109.16}, "sites": [["Na", "2a", 0, 0, 0], ["Na", "4g", 0, 0.3284, 0], ["Y", "2d", 0, 0.5, 0.5], ["Bi", "4h", 0, 0.1659, 0.5], ["Se", "4i", 0.2529, 0, 0.7397], ["Se", "8j", 0.2428, 0.3365, 0.7381]], "relaxed_in": "r²SCAN+rVV10", "starting_structure": "a calculated one from the Alexandria database"}, "values": {"sites": {"Na1": {"Vzz_1e21_V_per_m2": -0.074, "asymmetry": 0.33, "isotope": "23Na", "quadrupole_coupling_size_MHz": 0.186, "highest_NQR_line_MHz": 0.095}, "Na2": {"Vzz_1e21_V_per_m2": -0.071, "asymmetry": 0.13, "isotope": "23Na", "quadrupole_coupling_size_MHz": 0.178, "highest_NQR_line_MHz": 0.089}, "Y": {"Vzz_1e21_V_per_m2": 0.53, "asymmetry": 0.35}, "Bi": {"Vzz_1e21_V_per_m2": -1.2, "asymmetry": 0.09, "Vzz_axis": "at 55° to its shortest bond (to Se)", "isotope": "209Bi", "quadrupole_coupling_size_MHz": 12.2, "highest_NQR_line_MHz": 2.04}, "Se1": {"Vzz_1e21_V_per_m2": -12.8, "asymmetry": 0.1}, "Se2": {"Vzz_1e21_V_per_m2": -12.4, "asymmetry": 0.05}}}, "ground_state": {"method": "r²SCAN+rVV10", "program": "dft", "energy_above_hull_meV_per_atom": 2, "magnetic_order": "none"}, "notes_on_the_results": {"notes": ["By Löwdin's projections, Bi's p orbital along the axis of Vzz holds 0.75 electrons, and the two across it 0.74 each on average. These counts move charge from anions to cations, so they compare only between sites with like neighbours, and to about 0.03 electron. In our tests an imbalance of under 0.2 electron followed the gradient poorly."]}, "run_times": {"this_property": ["r²SCAN+rVV10 single point with electric field gradients (12 atoms, 5×5×5 k-mesh, 800 eV cutoff): 25 s on 16 vCPUs (Intel Xeon).", "r²SCAN+rVV10 single point (12 atoms, 5×5×5 k-mesh): 7 s on 16 vCPUs (AMD EPYC).", "Together these used 8.5 vCPU-minutes."]}}